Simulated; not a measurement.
{"formula": "AmReH9", "space_group": "P6_3/mmc", "property": "refractive index and optical absorption", "method": {"name": "r²SCAN by independent particles, moved to HSE06's gap, without excitons, local fields, phonons or spin–orbit coupling", "program": "dft", "known_error": "In our test on PbTe, whose gap spin–orbit coupling nearly closes, this method falsely made it a solar cell of 28% efficiency."}, "notes": ["Spin–orbit coupling, which is left out, splits a partly filled f shell, and may change the gap and this spectrum markedly.", "The onsets share the error of HSE06's gap. We have no test on such magnets, and in our tests on four magnetic dioxides of actinides HSE06 missed the measured gap by 0.3 eV on average.", "The remaining notes are on the crystal's structure and ground state.", "Nearly all the compounds of Am from which the hull is built are copies of like elements' compounds, so a missing competing phase is likelier than usual.", "A partly filled 5f shell has several states in r²SCAN, and a calculation can end in one that is up to 0.1 eV per atom above the lowest, with another gap and another ranking of the magnetic orders. In our tests against measurement, r²SCAN bound trivalent americium too weakly, by about 0.8 eV for each Am atom, and tetravalent by 0.4. So it can make americium divalent where it really isn't.", "The ground state's moments on americium are the spins alone, without the orbital moments that spin–orbit coupling brings. In trivalent americium, the usual kind, the orbital moment cancels the spin, so americium may really have no moment.", "r²SCAN puts the filled 5f levels of americium too high and the empty ones too low, so the real gap may be much wider than r²SCAN's.", "With spin–orbit coupling a gap in r²SCAN is usually too narrow, so it needn't be nearer the real one than the gap without.", "r²SCAN can choose the wrong magnetic order, or give one to a crystal that really has none."], "caution": "Some of these results are doubtful; see the notes after them.", "values": {"refractive_index_at_long_wavelengths": 2.44, "electronic_permittivity": 5.97, "refractive_index_at_589_nm": 2.08, "refractive_index_at_589_nm_by_polarisation": {"across c": 2.42, "along c": 1.7}, "birefringence_at_long_wavelengths": 0.213, "birefringence_at_589_nm": 0.718, "abbe_number": null, "onset_of_direct_absorption_at_1_per_μm_eV": 1.35, "onset_above_band_gap_eV": 0.03, "onset_of_direct_absorption_at_10_per_μm_eV": 1.83, "direct_absorption_at_589_nm_per_μm": 18, "efficiency_of_an_ideal_solar_cell_0.5_μm_thick_by_direct_absorption_percent": 31.8}, "structure": {"cell": {"a": 4.905, "c": 9.033}, "sites": [["Am", "2a", 0, 0, 0], ["Re", "2c", "1/3", "2/3", 0.25], ["H", "6h", 0.1377, 0.2754, 0.25], ["H", "12k", 0.4758, 0.9516, 0.1171]], "relaxed_in": "r²SCAN", "starting_structure": "a guess, made by putting other elements into another crystal's structure, with its cell estimated from like compounds, by learned potentials and a fit to DFT's volumes"}, "ground_state": {"method": "r²SCAN", "program": "dft", "energy_above_hull_meV_per_atom": 0, "magnetic_order": "ferromagnetic", "kind_of_order_is_decided_in_this_method": false}, "notes_on_the_results": {"notes": ["Spin–orbit coupling takes much of r²SCAN's gap, so this spectrum, which lacks it, may be far from the real one.", "Every transition is moved up by 1.01 eV, which makes the least direct gap 1.32 eV, as in HSE06. That is also its band gap.", "The transition across r²SCAN's least direct gap, at Γ, is weak: its Kane energy 2|p|²/m is 0.18 eV, as a mean over polarisations (0.27 across c and 0.00 along c). That is summed over the 2 transitions within about 0.03 eV of the lowest. The first transition at that point whose mean Kane energy is 1 eV or more lies 2.09 eV higher.", "Some polarisation reaches 1 per μm at 1.33 eV, and at 1.46 eV all of them do, a spread of 0.13 eV. By axis, it is first reached at 1.33 eV across c and 1.46 eV along c.", "Up to 8 eV, the mean ε₂, smoothed by 0.1 eV, has peaks of 5.1 at 2.0 eV, 3.2 at 2.5 eV and 7.4 at 7.1 eV.", "Light of 589 nm lies above the direct gap, so the index there is the real part of a complex one, which we haven't tested and which can change fast with the wavelength. The mean index doesn't rise from 656 nm to 486, where it is 3.08 and 2.15, so it has no Abbe number.", "Sunlight (AM1.5G) offers 35.4 mA/cm² above the band gap of 1.32 eV, of which a film 500 nm thick on a mirror, with no reflection at its front, absorbs 33.8. With only the radiative loss of a perfect absorber with that gap, a film's efficiency would be 31.8%. That is as uncertain as the absorption near the edge.", "The shift exceeds the gap that it corrects, so the strength of the absorption near the edge is uncertain. Where that absorption is strong, the index is uncertain too, even at long wavelengths. In a magnet one shift for all transitions is crude, and those within an ion's own shell, which colour many such crystals, are missing. With Am, spin–orbit coupling could lower the edge by anything from almost nothing to about 1.2 eV, and no value from this spectrum is corrected for that. If p, d or f levels of Am and Re form a band edge, spin–orbit coupling mixes them, which can brighten a weak or forbidden transition, though not one that parity forbids, and can shrink the spread between polarisations. r²SCAN misplaces the f levels of Am, so the transitions from or to them are unreliable.", "The remaining notes are on the crystal's structure and ground state.", "The magnetic order is undecided, since the lowest states are too close to rank with confidence.", "The gap depends on the order: in r²SCAN and on the same k-points, another state, with opposed spins and no net moment, has a gap that is 0.33 eV wider."]}, "run_times": {"this_property": ["HSE06 single point with band energies (22 atoms, 75 k-points, bands at 5 k-points, spin-polarised): 3.1 min on 16 vCPUs (Intel Xeon).", "PBEsol+U single point (22 atoms, 18 k-points, spin-polarised): 12 s on 4 vCPUs (Intel Xeon).", "HSE06 single point (22 atoms, 75 k-points, spin-polarised): 50 s on 16 vCPUs (Intel Xeon).", "r²SCAN single point with independent-particle optics, 2 runs (22 atoms, 256 k-points, spin-polarised): 19 s (1 k-point for the optics, 59 empty bands) and 3.0 min (84 empty bands, k·p interpolation between the k-points) on 16 vCPUs (Intel Xeon).", "Together these used 2.0 vCPU-hours."]}}